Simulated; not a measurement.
{"formula": "CuPN2", "space_group": "I-42d", "property": "surface energy and band edges", "of": {"face": "(1 1 0)", "termination": "N, with CuP at 0.27 Å beneath it as cut"}, "method": {"name": "r²SCAN on a slab, with HSE06 for the band edges that are marked so", "program": "dft", "known_error": "In our tests on ten faces, ionisation energies were on average 0.4 eV off in HSE06 and 0.8 in r²SCAN, and up to 1.1 and 1.7 too low (MgO), and seven faces' affinities 0.3 and 0.4 eV off on average, and up to 0.9 and 1.2; the surface energy is untested."}, "notes": ["The band edges are the crystal's own, and leave out the face's states in the gap.", "The cut breaks 8.2 Cu–N (2.09 Å) and 8.2 P–N (1.65 Å) bonds per nm², for the two new faces together.", "The slab is bare and stoichiometric. A learned potential (PET-OMat) chose its cut and starting positions, from which r²SCAN relaxed it, with its middle held. A reconstruction may have been missed.", "The remaining notes are on the crystal's structure and ground state.", "The gap in r²SCAN is typically 20 to 30% too narrow, by our tests."], "structure": {"cell": {"a": 4.461, "c": 7.692}, "sites": [["Cu", "4a", 0, 0, 0], ["P", "4b", 0, 0, 0.5], ["N", "8d", 0.3341, 0.25, 0.125]], "relaxed_in": "r²SCAN", "starting_structure": "a calculated one from the Materials Project", "slab": {"atoms": 48, "thickness_A": 18.9, "surface_cell": {"a": 4.97, "b": 4.97, "gamma": 101.3}}}, "values": {"surface_energy_J_per_m2": 1.62, "ionisation_energy_eV": 5.29, "electron_affinity_eV": 3.16, "ionisation_energy_hse06_eV": 6.18, "electron_affinity_hse06_eV": 2.89, "gap_at_face_eV": 1.39, "empty_surface_states_below_conduction_bottom_eV": 0.74, "tensile_surface_stress_averaged_over_directions_N_per_m": 1.2, "outer_atoms_move_out_from_slab_middle_A": {"N": 0.26}}, "ground_state": {"method": "r²SCAN", "program": "dft", "energy_above_hull_meV_per_atom": 16, "magnetic_order": "none"}, "run_times": {"this_property": ["The learned potential PET-OMat, first guess at the structure, which DFT may not use (8 atoms): 11 s on 4 vCPUs (Intel Xeon).", "The learned potential PET-OMat, screening and relaxations of candidate slabs, 4 runs (at most 128 atoms): from 45 s (1 face) to 9.3 min (13 faces) on 16 vCPUs, summing to 15 min.", "r²SCAN single point, 15 runs: from 28 s (48 atoms, 15 k-points, cell with vacuum) to 11 min (80 atoms, 77 k-points, cell with vacuum) on 16 vCPUs (AMD EPYC), summing to 46 min.", "r²SCAN single point, 8 runs: from 7 s (8 atoms, 200 k-points) to 2.7 min (8 atoms, 2,431 k-points) on 4 vCPUs, summing to 8.1 min.", "r²SCAN relaxation in a fixed cell, 8 runs (cell with vacuum): from 1.8 min (32 atoms, 16 k-points, 6 steps) to 45 min (96 atoms, 36 k-points, 8 steps) on 16 vCPUs, summing to 2.0 h.", "HSE06 single point with band energies (8 atoms, 5×5×5 k-mesh, bands at 2 k-points): 40 s on 16 vCPUs (Intel Xeon).", "r²SCAN single point with band energies (8 atoms, 5×5×5 k-mesh, bands at 1 k-point): 2 s on 4 vCPUs (AMD EPYC).", "r²SCAN single point with band energies, 2 runs (cell with vacuum): 2.1 min (48 atoms, 25 k-points, bands at 38 k-points) and 11 min (96 atoms, 65 k-points, bands at 21 k-points) on 16 vCPUs (AMD EPYC).", "HSE06 single point, 3 runs (cell with vacuum): from 1.7 min (32 atoms, 9 k-points) to 3.6 h (64 atoms, 10 k-points) on 16 vCPUs (AMD EPYC), summing to 4.4 h.", "Together these used 122 vCPU-hours.", "These runs were for 5 cuts of its faces together."]}}